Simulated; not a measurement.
{"material": "amorphous Ge₀.₇Si₀.₃O₂ on GaN", "family": "amorphous insulators on GaN and silicon carbide", "design": {"channel": "GaN", "host": "Ge", "guest": "Si", "share": 0.3, "nitrogen": 0}, "what": "one cell of amorphous Ge₀.₇Si₀.₃O₂", "formula": "Ge26O74Si11", "method": "Quenched from the melt with the learned potential PET-MAD, which also gave the vibrations, and relaxed with its cell in r²SCAN (our DFT code). The gap with vibrations is from one snapshot, so its difference from the gap at rest is noisy. A gap is at Γ. It passes over one filled level for every 20 anions, and up to as many empty ones that are spread over fewer than ten atoms. The optical permittivity is from r²SCAN in VASP.", "check_against_measurements": {"summary": "Barriers for holes were compared with 18 photoemission values from three groups, mostly of simple oxides on GaN. A change of insulator within one group's values was 0.63 eV off, against 1.03 eV for predicting no change, but among the metal oxides alone it was hardly better than predicting no change. Barriers for electrons failed the same check (1.6 eV off, no better than no change), and oxynitrides, the interface's own dipole and the other properties are unchecked.", "properties": {"barrier for holes": {"bar": "missed, with an error in a change of 0.63 eV, where 0.5 was allowed and predicting no change gives 1.03", "least_change_taken_as_resolved": "0.65 eV"}}, "failed": {"barrier for electrons": "an error in a change of 1.63 eV, against a bar of 0.50 and 1.60 for predicting no change"}}, "caveats": ["The hybrid's gaps of these glasses can miss those of real films by about 2 eV either way. Silica's is 9.9 eV against a measured 8.9 (Afanas'ev and Stesmans, 2000), and MgO's barriers on GaN are 2.3 eV for holes and 0.1 for electrons, against a measured 1.2 and 2.8 (Supardan and colleagues, 2019)."], "caution": "Some of these results are doubtful; see the notes after them.", "quench_ps": 13.8, "partly_crystallised": false, "density_g_cm3": 3.167, "optical_permittivity_zz": 2.358, "gap_ev": {"r2scan": 3.927, "hse06": 5.146, "dielectric_dependent_pbe0": 7.78, "dielectric_dependent_pbe0_with_vibrations": 7.212}, "cations": {"Ge": {"anions_around": 4.077, "median_bond_angstrom": 1.748}, "Si": {"anions_around": 4.0, "median_bond_angstrom": 1.625}}, "largest_force_left_ev_angstrom": 0.045, "structure_from_learned_potential": {"lattice_angstrom": [[12.194, 0.0, 0.0], [0.0, 12.194, 0.0], [0.0, 0.0, 12.194]], "sites_fractional": [["Si", 0.8068, 0.7915, 0.5916], ["O", 0.509, 0.0767, 0.3544], ["O", 0.4841, 0.6243, 0.8778], ["Ge", 0.004, 0.611, 0.0929], ["Ge", 0.1635, 0.2834, 0.6028], ["Si", 0.2285, 0.5358, 0.7538], ["O", 0.2775, 0.5242, 0.2387], ["Ge", 0.9855, 0.8556, 0.1772], ["Ge", 0.207, 0.7795, 0.7302], ["O", 0.1178, 0.9977, 0.3872], ["Ge", 0.9342, 0.5021, 0.3463], ["O", 0.4264, 0.0898, 0.1628], ["O", 0.168, 0.7649, 0.5907], ["Ge", 0.4871, 0.2757, 0.9046], ["Ge", 0.7144, 0.1993, 0.5608], ["Ge", 0.6174, 0.661, 0.622], ["O", 0.1229, 0.8947, 0.1978], ["O", 0.3266, 0.8585, 0.7282], ["Ge", 0.4543, 0.7631, 0.1913], ["O", 0.5374, 0.4094, 0.8613], ["O", 0.7237, 0.5272, 0.8822], ["O", 0.93, 0.7934, 0.6385], ["O", 0.8861, 0.618, 0.4139], ["Ge", 0.2197, 0.3081, 0.8544], ["O", 0.3119, 0.736, 0.1829], ["O", 0.383, 0.3301, 0.1275], ["Ge", 0.999, 0.8999, 0.7011], ["O", 0.9565, 0.5377, 0.2076], ["O", 0.9673, 0.751, 0.0792], ["O", 0.6205, 0.2817, 0.3102], ["O", 0.3553, 0.5771, 0.0449], ["O", 0.6685, 0.333, 0.5238], ["O", 0.7221, 0.8853, 0.6309], ["O", 0.6235, 0.4984, 0.3654], ["Si", 0.4791, 0.6134, 0.0101], ["Si", 0.4365, 0.0049, 0.2669], ["O", 0.2359, 0.3803, 0.5246], ["O", 0.1443, 0.1769, 0.5135], ["O", 0.2301, 0.6592, 0.8037], ["O", 0.1949, 0.7993, 0.3765], ["Ge", 0.694, 0.3786, 0.3896], ["O", 0.5806, 0.6897, 0.4872], ["O", 0.5709, 0.535, 0.6693], ["O", 0.5907, 0.2881, 0.0141], ["Si", 0.2423, 0.7364, 0.4821], ["Ge", 0.1544, 0.0365, 0.5194], ["O", 0.9079, 0.9756, 0.1621], ["O", 0.5607, 0.7643, 0.7034], ["O", 0.7067, 0.1284, 0.4309], ["O", 0.0571, 0.994, 0.6126], ["Ge", 0.8995, 0.0894, 0.8351], ["O", 0.3471, 0.286, 0.9192], ["O", 0.147, 0.6191, 0.0921], ["Ge", 0.6663, 0.1536, 0.0677], ["O", 0.5069, 0.7328, 0.0616], ["O", 0.8935, 0.3967, 0.7986], ["Si", 0.6003, 0.8918, 0.6828], ["O", 0.2413, 0.607, 0.4553], ["O", 0.2292, 0.2458, 0.7257], ["O", 0.9344, 0.7908, 0.2925], ["O", 0.5217, 0.187, 0.8027], ["O", 0.1488, 0.5421, 0.6477], ["O", 0.2909, 0.004, 0.5488], ["Ge", 0.9223, 0.0958, 0.0852], ["O", 0.6052, 0.9577, 0.7964], ["O", 0.3642, 0.7838, 0.509], ["O", 0.0156, 0.1939, 0.1296], ["O", 0.8474, 0.2363, 0.6035], ["O", 0.5655, 0.5218, 0.0568], ["Ge", 0.6377, 0.0968, 0.8099], ["Ge", 0.6505, 0.4385, 0.978], ["Ge", 0.3379, 0.1986, 0.174], ["Si", 0.6228, 0.148, 0.3277], ["O", 0.8353, 0.3968, 0.356], ["O", 0.8913, 0.966, 0.7658], ["Ge", 0.8531, 0.4672, 0.9164], ["Si", 0.8399, 0.7317, 0.3612], ["O", 0.0561, 0.4685, 0.4155], ["Ge", 0.9299, 0.2948, 0.704], ["O", 0.771, 0.1517, 0.8397], ["Ge", 0.3743, 0.8983, 0.5973], ["O", 0.9874, 0.184, 0.7743], ["O", 0.1511, 0.3626, 0.1321], ["O", 0.7597, 0.6708, 0.6267], ["Ge", 0.484, 0.5222, 0.7798], ["O", 0.6496, 0.1055, 0.2027], ["O", 0.0395, 0.3505, 0.631], ["Ge", 0.2726, 0.3867, 0.2082], ["O", 0.8104, 0.8108, 0.4612], ["O", 0.0975, 0.8475, 0.7913], ["O", 0.6529, 0.1178, 0.6572], ["O", 0.6109, 0.0757, 0.966], ["O", 0.497, 0.8926, 0.2303], ["O", 0.2239, 0.1546, 0.1001], ["O", 0.8063, 0.1769, 0.0713], ["Si", 0.2693, 0.6163, 0.1395], ["O", 0.4971, 0.6615, 0.2804], ["O", 0.1204, 0.2585, 0.9436], ["O", 0.2829, 0.2674, 0.2944], ["Ge", 0.1612, 0.5015, 0.509], ["Si", 0.1894, 0.915, 0.3118], ["Ge", 0.6132, 0.639, 0.3581], ["O", 0.9627, 0.0496, 0.9566], ["O", 0.7825, 0.3922, 0.0224], ["O", 0.508, 0.9432, 0.5999], ["O", 0.3549, 0.4966, 0.7259], ["O", 0.3114, 0.9702, 0.2992], ["O", 0.7266, 0.7024, 0.2952], ["O", 0.1854, 0.4471, 0.843], ["O", 0.9607, 0.5449, 0.9717], ["Si", 0.1263, 0.2427, 0.0764]]}, "structure_after_r2scan": {"lattice_angstrom": [[12.119, -0.263, -0.223], [-0.263, 12.216, 0.296], [-0.223, 0.296, 11.991]], "sites_fractional": [["Si", 0.8145, 0.794, 0.591], ["O", 0.5122, 0.0661, 0.3532], ["O", 0.485, 0.6196, 0.8749], ["Ge", 0.9984, 0.6161, 0.0859], ["Ge", 0.1633, 0.2837, 0.6069], ["Si", 0.2276, 0.5331, 0.7591], ["O", 0.2743, 0.5332, 0.2404], ["Ge", 0.9782, 0.8534, 0.1743], ["Ge", 0.215, 0.7775, 0.7329], ["O", 0.1253, 0.0047, 0.3838], ["Ge", 0.9246, 0.502, 0.3432], ["O", 0.435, 0.112, 0.1585], ["O", 0.1713, 0.7692, 0.5906], ["Ge", 0.486, 0.2592, 0.9042], ["Ge", 0.7113, 0.2016, 0.5604], ["Ge", 0.6253, 0.656, 0.6233], ["O", 0.1137, 0.9079, 0.1909], ["O", 0.3393, 0.8555, 0.7283], ["Ge", 0.4535, 0.771, 0.177], ["O", 0.525, 0.4024, 0.8667], ["O", 0.7144, 0.5261, 0.8748], ["O", 0.9404, 0.8031, 0.6362], ["O", 0.8702, 0.6073, 0.4149], ["Ge", 0.2191, 0.2971, 0.8693], ["O", 0.3096, 0.7444, 0.1646], ["O", 0.3666, 0.3503, 0.1153], ["Ge", 0.0123, 0.9055, 0.7056], ["O", 0.9466, 0.5422, 0.2027], ["O", 0.9635, 0.7553, 0.0718], ["O", 0.6111, 0.2756, 0.3004], ["O", 0.3534, 0.5798, 0.0439], ["O", 0.661, 0.3322, 0.5171], ["O", 0.7324, 0.8861, 0.627], ["O", 0.6123, 0.495, 0.342], ["Si", 0.4801, 0.6111, 0.0099], ["Si", 0.4373, 0.0096, 0.254], ["O", 0.2336, 0.3902, 0.5317], ["O", 0.1587, 0.1846, 0.5102], ["O", 0.234, 0.6543, 0.8096], ["O", 0.1906, 0.8049, 0.3705], ["Ge", 0.6824, 0.3775, 0.3782], ["O", 0.5889, 0.6766, 0.4833], ["O", 0.5713, 0.5294, 0.6715], ["O", 0.5859, 0.2772, 0.0209], ["Si", 0.2404, 0.7421, 0.4806], ["Ge", 0.1669, 0.044, 0.5168], ["O", 0.8901, 0.9639, 0.1687], ["O", 0.5694, 0.758, 0.698], ["O", 0.7113, 0.1322, 0.4327], ["O", 0.0732, 0.005, 0.618], ["Ge", 0.9041, 0.0848, 0.8416], ["O", 0.3465, 0.2498, 0.9267], ["O", 0.1421, 0.6199, 0.0819], ["Ge", 0.6642, 0.1489, 0.0676], ["O", 0.5144, 0.7309, 0.0564], ["O", 0.8876, 0.4019, 0.7936], ["Si", 0.6112, 0.8875, 0.6795], ["O", 0.2345, 0.6134, 0.4586], ["O", 0.2226, 0.2423, 0.7372], ["O", 0.9406, 0.7762, 0.2928], ["O", 0.5276, 0.1869, 0.7968], ["O", 0.1398, 0.5423, 0.6542], ["O", 0.3036, 0.0103, 0.5454], ["Ge", 0.9148, 0.089, 0.0945], ["O", 0.6144, 0.9474, 0.7963], ["O", 0.3657, 0.7898, 0.5052], ["O", 0.0108, 0.1818, 0.1502], ["O", 0.8451, 0.24, 0.6063], ["O", 0.5657, 0.5181, 0.0591], ["Ge", 0.6363, 0.0895, 0.8095], ["Ge", 0.6433, 0.437, 0.9785], ["Ge", 0.3481, 0.2167, 0.1807], ["Si", 0.6245, 0.1434, 0.3265], ["O", 0.8243, 0.3935, 0.3465], ["O", 0.9071, 0.9655, 0.7705], ["Ge", 0.8449, 0.4689, 0.9092], ["Si", 0.8368, 0.7262, 0.3597], ["O", 0.0479, 0.4724, 0.4161], ["Ge", 0.9287, 0.2989, 0.7088], ["O", 0.7743, 0.1397, 0.839], ["Ge", 0.3822, 0.9004, 0.5939], ["O", 0.9886, 0.1921, 0.7882], ["O", 0.1417, 0.357, 0.1604], ["O", 0.7684, 0.6724, 0.6356], ["Ge", 0.4808, 0.5192, 0.7787], ["O", 0.6591, 0.0994, 0.2068], ["O", 0.0397, 0.3481, 0.6294], ["Ge", 0.2739, 0.3955, 0.217], ["O", 0.8128, 0.806, 0.4568], ["O", 0.1117, 0.8452, 0.7953], ["O", 0.6478, 0.1151, 0.6558], ["O", 0.6056, 0.0694, 0.9659], ["O", 0.4923, 0.9051, 0.2039], ["O", 0.2214, 0.1571, 0.1371], ["O", 0.8059, 0.1742, 0.0649], ["Si", 0.2664, 0.6214, 0.132], ["O", 0.4883, 0.6744, 0.2811], ["O", 0.1212, 0.2557, 0.9663], ["O", 0.3169, 0.2827, 0.3076], ["Ge", 0.1533, 0.5051, 0.5148], ["Si", 0.1874, 0.9238, 0.3054], ["Ge", 0.609, 0.6359, 0.3498], ["O", 0.9629, 0.0445, 0.9704], ["O", 0.7769, 0.3904, 0.0203], ["O", 0.5193, 0.9413, 0.593], ["O", 0.3501, 0.5012, 0.719], ["O", 0.3123, 0.974, 0.2865], ["O", 0.7223, 0.7053, 0.2862], ["O", 0.1969, 0.4383, 0.8538], ["O", 0.9517, 0.5538, 0.9627], ["Si", 0.1225, 0.2388, 0.1025]]}, "notes_on_the_results": {"known_limit": "Against 12 measured cases on GaN and SiC, ten of this method's conduction edges were within about 0.8 eV, as often high as low. MgO's was about 3 eV too low, and that of an oxide of Al and Ti 1.5 eV too high. So a change in the barrier for electrons between insulators was no better than predicting none. "}, "run_times": ["r²SCAN and HSE06 on the channel's crystal in our DFT code (4 atoms): 11 s on 16 vCPUs (Intel Xeon).", "melt, quench and vibrations of the glass with PET-MAD, 6 runs (111 atoms): 1,515 to 1,641 s each on 4 vCPUs (AMD EPYC).", "r²SCAN relaxation of the glass in our DFT code, 6 runs (111 atoms): 100 to 684 s each on 16 vCPUs (AMD EPYC).", "levels of the glass in our DFT code, once with HSE06 and twice with dielectric-dependent PBE0, 6 runs (111 atoms): 326 to 715 s each on 16 vCPUs (AMD EPYC, Intel Xeon).", "melt and quench of the insulator on the channel with PET-MAD, 10 runs (297 atoms): 781 to 1,289 s each on 16 vCPUs (AMD EPYC, Intel Xeon).", "r²SCAN relaxation of the stack in our DFT code, 10 runs (387 atoms): 376 to 726 s each on 16 vCPUs (AMD EPYC)."]}